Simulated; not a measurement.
{"formula": "CsSnI3", "space_group": "Pnma", "property": "effective masses", "method": {"name": "r²SCAN+rVV10 without spin–orbit coupling or phonons, as the bare bands' conductivity masses, averaged over each edge's carriers at 300 K", "program": "The DFT code and BoltzTraP2 26.3.1", "known_error": "In our tests against HSE06 with spin–orbit coupling, r²SCAN's mean masses were 8% off for the electrons of 12 semiconductors and 13% off for the holes of nine, which were mostly too light."}, "notes": ["A carrier's mass is the harmonic mean over directions.", "The distance to the next band is the least at one k-point, among the states within 0.1 eV of the edge.", "Spin–orbit coupling on its heavy atoms can change the masses markedly.", "The remaining notes are on the crystal's structure and ground state.", "With spin–orbit coupling a gap in r²SCAN+rVV10 is usually too narrow, so it needn't be nearer the real one than the gap without."], "caution": "The crystal's structure or ground state is in some doubt; see the notes after the results.", "values": {"electron_mass_mₑ": 0.25, "electron_masses_by_direction_mₑ": {"along b": 0.12, "along c": 0.48, "along a": 0.55}, "electron_density_of_states_mass_mₑ": 0.59, "effective_density_of_conduction_states_at_300_K_per_cm3": 1.1e+19, "conduction_bottom_at": "Γ", "distance_to_the_next_conduction_band_eV": 0.01, "hole_mass_mₑ": 0.11, "hole_masses_by_direction_mₑ": {"along b": 0.092, "along c": 0.12, "along a": 0.13}, "hole_density_of_states_mass_mₑ": 0.1, "effective_density_of_valence_states_at_300_K_per_cm3": 8.5e+17, "valence_top_at": "Γ", "distance_to_the_next_valence_band_eV": 0.69}, "structure": {"cell": {"a": 8.816, "b": 12.326, "c": 8.381}, "sites": [["Cs", "4c", 0.07, 0.25, 0.526], ["Sn", "4a", 0, 0, 0], ["I", "4c", 0.0018, 0.25, 0.0623], ["I", "8d", 0.1992, 0.5311, 0.3055]], "relaxed_in": "r²SCAN+rVV10", "starting_structure": "a calculated one from the Materials Project"}, "ground_state": {"method": "r²SCAN+rVV10", "program": "dft", "energy_above_hull_meV_per_atom": 15, "magnetic_order": "none"}, "notes_on_the_results": {"notes": ["The remaining notes are on the crystal's structure and ground state.", "The crystal's relaxation moved far from the starting structure.", "The crystal lies 15 meV per atom above another structure of this formula, a measured one (COD 4117956) in space group Pnma too but with its atoms arranged differently.", "The ground state's band edges weren't searched for again with spin–orbit coupling, so its gap with that may be too wide.", "At its size, the gap in r²SCAN+rVV10 is typically 20 to 40% too narrow, by our tests, and can be under half the real one."]}, "run_times": {"this_property": ["r²SCAN+rVV10 single point with band energies, 6 runs (20 atoms, 24 k-points): from 13 s (bands at 20 k-points) to 2.3 min (bands at 320 k-points) on 16 vCPUs (AMD EPYC), summing to 8.4 min.", "BoltzTraP2, band interpolation and Boltzmann transport (20 atoms, 5 bands, 615 irreducible k-points): 7 s on 4 vCPUs (AMD EPYC).", "Together these used 2.3 vCPU-hours."]}}